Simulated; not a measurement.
{"formula": "CuFeCr4S8", "space_group": "F-43m", "property": "effective masses", "method": {"name": "r²SCAN without spin–orbit coupling or phonons, as the bare bands' conductivity masses, averaged over each edge's carriers at 300 K", "program": "The DFT code and BoltzTraP2 26.3.1", "known_error": "We have no test on magnets, whose masses depend strongly on the functional."}, "notes": ["The distance to the next band is the least at one k-point, among the states within 0.1 eV of the edge.", "A density-of-states mass is that of one band with both spins which would hold as many carriers.", "Spin–orbit coupling splits a degenerate valence top, and in our tests on nine cubic crystals made the holes' density-of-states mass 1.8 times lighter.", "The moments are held in their order, which a real crystal may have lost at 300 K. Another order, even of nearly the same energy, can halve or double a heavy mass.", "The remaining notes are on the crystal's structure and ground state.", "r²SCAN's large moments can open a gap in a chalcogenide or pnictide of Fe, Co or Ni that is really a metal, as FeSe is, though a real gap may also be over twice as wide.", "r²SCAN can choose the wrong magnetic order, or give one to a crystal that really has none."], "caution": "Some of these results are doubtful; see the notes after them.", "structure": {"cell": {"a": 9.907}, "sites": [["Cu", "4a", 0, 0, 0], ["Fe", "4c", 0.25, 0.25, 0.25], ["Cr", "16e", 0.6272, 0.6272, 0.6272], ["S", "16e", 0.3826, 0.3826, 0.3826], ["S", "16e", 0.8669, 0.8669, 0.8669]], "relaxed_in": "r²SCAN", "starting_structure": "a measured one from the Crystallography Open Database"}, "values": {"electron_mass_mₑ": 2.8, "electron_density_of_states_mass_mₑ": 2.7, "effective_density_of_conduction_states_at_300_K_per_cm3": 1.1e+20, "conduction_bottom_at": "Γ", "distance_to_the_next_conduction_band_of_its_spin_eV": 0.0, "distance_to_the_conduction_bottom_of_the_other_spin_eV": 0.66, "hole_mass_mₑ": 0.67, "hole_density_of_states_mass_mₑ": 1.1, "effective_density_of_valence_states_at_300_K_per_cm3": 2.7e+19, "valence_top_at": "Γ", "distance_to_the_next_valence_band_of_its_spin_eV": 0.0, "distance_to_the_valence_top_of_the_other_spin_eV": 0.21}, "ground_state": {"method": "r²SCAN", "program": "dft", "energy_above_hull_meV_per_atom": 0, "magnetic_order": "ferrimagnetic"}, "notes_on_the_results": {"notes": ["Two bands of one spin meet at the conduction bottom.", "Three bands of one spin meet at the valence top.", "The gap of these bands, 0.28 eV, is well under HSE06's, 1.05, but HSE06 can overstate the gaps of such compounds, so either may be the nearer.", "The real crystal may be a metal, without these band edges."]}, "run_times": {"this_property": ["r²SCAN single point with band energies, 6 runs (14 atoms, 6×6×6 k-mesh, spin-polarised): from 18 s (bands at 16 k-points) to 1.8 min (bands at 320 k-points) on 16 vCPUs, summing to 5.9 min.", "BoltzTraP2, band interpolation and Boltzmann transport (14 atoms, 10 bands, 259 irreducible k-points): 11 s on 4 vCPUs (Intel Xeon).", "Together these used 95 vCPU-minutes."]}}